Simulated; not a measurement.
{"formula": "Ba2Cu2IrO6", "space_group": "R-3m", "property": "band gap", "method": {"name": "HSE06, without phonons or spin–orbit coupling", "program": "dft", "known_error": "In our one test on a magnet of a 4d or 5d metal HSE06's gap was about 2 eV wider than the measured one, and in 44 magnetic insulators of 3d metals it missed by 0.7 eV on average."}, "notes": ["Whether the gap is direct is judged in the zone of the magnetic cell, which is twice as large as the crystal's primitive cell and folds its bands.", "HSE06 with spin–orbit coupling isn't set up here for magnets.", "Spin–orbit coupling, which is left out, may change this gap.", "An atomic sphere holds only a third to three quarters of a 4d or 5d ion's spin.", "The remaining notes are on the crystal's structure and ground state.", "r²SCAN binds monovalent Cu in oxides too weakly against divalent Cu and the metal, by about 0.1 eV for each Cu atom in our test against measurement. So it makes Cu₂O unstable against CuO and Cu, though the real one is stable.", "Without a U, r²SCAN can turn an insulating oxide or halide with moments into a metal.", "The magnetic orders were compared without spin–orbit coupling, which is strong on Ir, and can change which is lowest.", "r²SCAN can give a metal moments that are too large, or that the real one lacks, and can choose the wrong order."], "caution": "Some of these results are doubtful; see the notes after them.", "structure": {"cell": {"a": 5.878, "c": 15.642}, "sites": [["Ba", "6c", 0, 0, 0.2236], ["Cu", "6c", 0, 0, 0.4146], ["Ir", "3a", 0, 0, 0], ["O", "18h", 0.1507, 0.8493, 0.0788]], "relaxed_in": "r²SCAN", "starting_structure": "a calculated one from the Alexandria database"}, "values": {"band_gap_eV": 0.61, "gap_type": "indirect, but nearly direct", "least_direct_gap_eV": 0.63, "band_gap_with_spin_orbit_eV": null, "sizes_of_the_largest_moments_within_atomic_spheres_μB": {"Ir": 0.6, "Cu": 0.52, "O": 0.17}}, "ground_state": {"method": "r²SCAN", "program": "dft", "energy_above_hull_meV_per_atom": 68, "band_gap_eV": 0.0, "band_gap_with_spin_orbit_eV": 0.0, "magnetic_order": "antiferromagnetic"}, "notes_on_the_results": {"notes": ["HSE06's run for the gap ends with other moments than the ground state's: the moment on one Cu goes from 0.14 to 0.52 μB.", "HSE06 can hold up moments and open a false gap in a compound of a 4d or 5d metal that is really a metal, as many ruthenates and molybdates are.", "The structure was relaxed as a metal's, since r²SCAN leaves it no gap.", "The remaining notes are on the crystal's structure and ground state.", "A non-collinear magnetic order, of which none was calculated, is likely to be lower.", "In its magnetic order, a distortion shifts atoms by up to 0.01 Å, which is averaged out in the structure that is given."]}, "run_times": {"this_property": ["HSE06 single point with band energies, 2 runs (22 atoms, 64 k-points, spin-polarised): 5.5 min (bands at 11 k-points) and 5.6 min (bands at 5 k-points) on 16 vCPUs (AMD EPYC).", "PBEsol+U single point, 6 runs (22 atoms, 15 k-points, spin-polarised): 12 to 19 s each on 4 vCPUs (AMD EPYC), summing to 92 s.", "PBEsol+U search for the lowest filling of the orbitals (22 atoms, 15 k-points, spin-polarised, light settings): 35 s on 4 vCPUs (AMD EPYC).", "HSE06 single point with band energies (22 atoms, 64 k-points, bands at 11 k-points, spin-polarised): 42 min on 32 vCPUs (AMD EPYC).", "Together these used 25 vCPU-hours."]}}